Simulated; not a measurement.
{"formula": "ScCu2Ga2", "space_group": "Immm", "property": "optical response and colour of a metal", "method": {"name": "r²SCAN", "program": "dft", "known_error": "In our tests on 21 metals, its reflectance near 633 nm missed the measured one by 4 percentage points in the median, but by 19 to 28 in copper, TiN and AuAl₂, and in an earlier test by 38 in VN."}, "notes": ["The spectrum is that of independent particles, without local fields or spin–orbit coupling. The free electrons' damping isn't calculated, but taken as 0.1 eV. The transitions between bands are smeared by 0.1 eV, and their lifetimes, which would smooth peaks and dips, are left out.", "A reflectance is a flat surface's at normal incidence, and the colour is that of its mirror reflection in daylight. They and ε are means over polarisations. The film is free-standing and has that mean ε, and the sunlight is AM1.5G. The sphere is far smaller than the wavelength, and a value for a range is a mean over photon energy. The dip is the lowest clear local minimum from 390 to 750 nm, and its place is only rough.", "r²SCAN puts the filled d bands of Cu too high, so any transitions from them begin too low, in a true metal by some tenths of an eV.", "The lowest plasmon is taken as the first energy at which ε₁ rises through zero with an ε₂ under 2, or under 5 if that zero is sharp. The strongest peak of energy loss can lie far higher. Over 8 eV ε₁ often grazes zero, so the plasmon can be many eV wide, and another zero could have counted. Its energy hasn't been tested against measurement."], "structure": {"cell": {"a": 3.24, "b": 4.18, "c": 11.264}, "sites": [["Sc", "2a", 0, 0, 0], ["Cu", "4j", 0.5, 0, 0.2227], ["Ga", "4i", 0, 0, 0.3892]], "relaxed_in": "r²SCAN", "starting_structure": "a calculated one from the Alexandria database"}, "values": {"unscreened_plasma_energy_of_free_electrons_eV": 5.31, "least_unscreened_plasma_energy_over_polarisations_eV": 4.6, "polarisation_of_plasmon_and_onset": "along a", "lowest_plasmon_eV": 14.13, "interband_onset_eV": null, "reflectance_percent": {"450 nm": 44, "550 nm": 46, "633 nm": 53, "650 nm": 54}, "permittivity_at_633_nm": {"ε1": -3.6, "ε2": 12}, "dip_in_reflectance": {"wavelength_nm": 420, "reflectance_percent": 43}, "interband_ε2": {"0.5 eV": 43, "0.75 eV": 58, "1 eV": 31, "1.25 eV": 27, "1.5 eV": 19, "2 eV": 12, "3 eV": 13, "5 eV": 9.4}, "plasmonic_quality_−ε1/ε2_at_633_nm": 0.29, "colour_CIELAB": {"L*": 74, "a*": 5, "b*": 4, "C*": 6}, "sunlight_absorbed_by_an_opaque_piece_percent": 40, "daylight_through_a_10_nm_film_percent": 36, "width_of_hyperbolic_range_eV": 0.0, "absorption_of_a_small_sphere_in_water_um2_per_um3": {"400 to 700 nm": 18, "700 to 1350 nm": 5.5}, "mean_interband_ε2_from_800_to_2500_nm": 36}, "ground_state": {"method": "r²SCAN", "program": "dft", "energy_above_hull_meV_per_atom": 37, "magnetic_order": "none"}, "notes_on_the_results": {"notes": ["The free electrons' plasma energy is 5.31 eV (6.5 along a, 4.7 along b and 4.6 along c). The plasmon is given for light polarised along a, where the crystal conducts best. That polarisation's ε₁ first rises through zero at 2.74 eV, but with an ε₂ of 10 that is too damped to count as a plasmon. The lowest zero that is sharp, or has little loss, is the plasmon at 14.13 eV.", "Up to 8 eV, the mean ε₂ of the transitions between bands has local peaks of 62 at 0.7 eV and 15 at 3.9 eV. For light polarised along a, the ε₂ of the transitions between bands is already over 1 at 0.3 eV, the lowest energy that is looked at, so no onset is given. A clear window, in which it stays under 1 just above the plasmon, is looked for only where the plasmon lies under 5 eV.", "At 633 nm, by axis, ε is −7.5 + 12i along a, −0.05 + 11i along b and −3.2 + 14i along c. Depending on the polarisation, it reflects 61% along a, 44% along b and 53% along c, a contrast of 17 points.", "The absorption of a small sphere of it in water has no strong, clear peak between 0.5 and 5 eV, but rises to 59 μm² per μm³ by 5 eV. The sphere's plasmon needs ε₁ near −3.5 and a small ε₂.", "From 1.97 eV to 2.80 eV, ε₁ is negative for one polarisation and positive for another, and that is the widest of several such stretches. But to count as hyperbolic it has to be larger in size than ε₂ in both, and no such range is 0.05 eV wide. Within that stretch it comes nearest at 2.29 eV, where ε is −3.6 + 9.7i along a, 3.6 + 9.5i along b and 0.71 + 15i along c."]}, "run_times": {"this_property": ["r²SCAN single point with independent-particle optics (5 atoms, 784 k-points, 392-point k-mesh for the optics, 68 bands, k·p interpolation between the k-points): 51 s on 4 vCPUs (AMD EPYC)."]}}